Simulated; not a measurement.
{"formula": "NiBrCl2", "space_group": "P-1", "property": "refractive index and optical absorption", "method": {"name": "r²SCAN+U+rVV10 by independent particles, moved to HSE06's gap, without excitons, local fields, phonons or spin–orbit coupling", "program": "dft", "known_error": "We have no test on magnets, and in our tests on 54 other crystals with direct gaps over 1.2 eV, it missed the refractive index measured below the gap by 3% on average."}, "notes": ["In a magnet one shift for all transitions is crude, and those within an ion's own shell, which colour many such crystals, are missing. Local fields would lower the index and the absorption most for light polarised perpendicular to its layers. In our tests on four layered semiconductors, that index less the one within the layers was 0.2 to 0.6 too high, so a large birefringence may be half the real one, and a small one many times too small or of the wrong sign.", "The onsets share the error of HSE06's gap. In our tests on 44 magnetic insulators of 3d metals, HSE06 missed the measured gap, mostly an edge of absorption, by 0.7 eV on average, and was usually too wide.", "Coordinates of k are in the reciprocal axes of the conventional cell.", "The remaining notes are on the crystal's structure and ground state.", "In our tests on five chlorides and bromides, the gap in r²SCAN with a U was up to 1.5 eV too narrow.", "r²SCAN+U+rVV10 can choose the wrong magnetic order, or give one to a crystal that really has none."], "caution": "The crystal's structure or ground state is in some doubt; see the notes after the results.", "values": {"refractive_index_at_long_wavelengths": 1.9, "electronic_permittivity": 3.59, "refractive_index_at_589_nm": 1.98, "refractive_index_at_589_nm_by_polarisation": {"nearly perpendicular to the ab plane": 1.82, "nearly perpendicular to the bc plane": 1.94, "at 6° from b": 2.16}, "birefringence_at_long_wavelengths": 0.263, "birefringence_at_589_nm": 0.34, "abbe_number": null, "onset_of_direct_absorption_at_1_per_μm_eV": 2.31, "onset_above_band_gap_eV": 0.01, "onset_of_direct_absorption_at_10_per_μm_eV": 3.85, "direct_absorption_at_589_nm_per_μm": 0, "efficiency_of_an_ideal_solar_cell_0.5_μm_thick_by_direct_absorption_percent": 13.6}, "structure": {"cell": {"a": 3.552, "b": 5.912, "c": 9.354, "alpha": 82.77, "beta": 84.38, "gamma": 89.95}, "sites": [["Ni", "2i", 0.2503, 0.2501, 0.0003], ["Br", "2i", 0.3965, 0.6808, 0.5129], ["Cl", "2i", 0.2124, 0.5569, 0.1429], ["Cl", "2i", 0.286, 0.9447, 0.8559]], "relaxed_in": "r²SCAN+U+rVV10 (U = 2.4 eV on Ni)", "starting_structure": "a calculated one from the Alexandria database"}, "ground_state": {"method": "r²SCAN+U+rVV10", "program": "dft", "energy_above_hull_meV_per_atom": 52, "magnetic_order": "ferromagnetic", "kind_of_order_is_decided_in_this_method": false}, "notes_on_the_results": {"notes": ["Every transition is moved up by 1.00 eV, which makes the least direct gap 2.31 eV, as in HSE06. That is also its band gap, to within 0.02 eV.", "The transition across r²SCAN+U+rVV10's least direct gap, at the zone-boundary point k = (0, 0.5, 0), is weak: its Kane energy 2|p|²/m is 0.26 eV, as a mean over polarisations. That is summed over the 2 transitions within about 0.03 eV of the lowest. The first transition at that point whose mean Kane energy is 1 eV or more lies 2.98 eV higher.", "Some polarisation reaches 1 per μm at 2.31 eV, and at 3.75 eV all of them do, a spread of 1.44 eV. The first polarisation lies at 34° from b and the last at 19° from a, 37° apart.", "Up to 9 eV, the mean ε₂, smoothed by 0.1 eV, has peaks of 0.93 at 3.9 eV, 2.7 at 5.2 eV, 2.8 at 7.3 eV and 2.6 at 8.1 eV.", "The mean index rises by 0.0145 from 656 to 486 nm, for an Abbe number of 67.4, which doesn't count, since the crystal absorbs at or near those wavelengths.", "Sunlight (AM1.5G) offers 9.1 mA/cm² above the band gap of 2.29 eV, of which a film 500 nm thick on a mirror, with no reflection at its front, absorbs 7.4. With only the radiative loss of a perfect absorber with that gap, a film's efficiency would be 13.6%.", "The remaining notes are on the crystal's structure and ground state.", "The crystal's relaxation began in space group P1 with 8 atoms in the primitive cell, and ended within 0.03 Å of the higher symmetry of space group P-1.", "The magnetic order is undecided, since the lowest states are too close to rank with confidence."]}, "run_times": {"this_property": ["HSE06 single point with band energies (8 atoms, 36 k-points, bands at 4 k-points, spin-polarised): 47 s on 16 vCPUs (Intel Xeon).", "r²SCAN+U+rVV10 single point with independent-particle optics (8 atoms, 220 k-points, 88 bands, k·p interpolation between the k-points, spin-polarised): 1.8 min on 16 vCPUs (Intel Xeon).", "r²SCAN+U+rVV10 single point with independent-particle optics (8 atoms, 220 k-points, 1 k-point for the optics, 23 empty bands, spin-polarised): 92 s on 16 vCPUs (Intel Xeon).", "Together these used 66 vCPU-minutes."]}}